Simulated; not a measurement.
{"formula": "Hf6RhGa2", "space_group": "P-62m", "property": "optical response and colour of a metal", "method": {"name": "r²SCAN", "program": "dft", "known_error": "In our tests on 21 metals, its reflectance near 633 nm missed the measured one by 4 percentage points in the median, but by 19 to 28 in copper, TiN and AuAl₂, and in an earlier test by 38 in VN."}, "notes": ["The spectrum is that of independent particles, without local fields or spin–orbit coupling. The free electrons' damping isn't calculated, but taken as 0.1 eV. The transitions between bands are smeared by 0.1 eV, and their lifetimes, which would smooth peaks and dips, are left out.", "A reflectance is a flat surface's at normal incidence, and the colour is that of its mirror reflection in daylight. They and ε are means over polarisations. The film is free-standing and has that mean ε, and the sunlight is AM1.5G. The sphere is far smaller than the wavelength, and a value for a range is a mean over photon energy. The dip is the lowest clear local minimum from 390 to 750 nm, and its place is only rough.", "The lowest plasmon is taken as the first energy at which ε₁ rises through zero with an ε₂ under 2, or under 5 if that zero is sharp. The strongest peak of energy loss can lie far higher. Over 8 eV ε₁ often grazes zero, so the plasmon can be many eV wide, and another zero could have counted. Its energy hasn't been tested against measurement."], "values": {"unscreened_plasma_energy_of_free_electrons_eV": 3.79, "least_unscreened_plasma_energy_over_polarisations_eV": 2.38, "polarisation_of_plasmon_and_onset": "along c", "lowest_plasmon_eV": 16.14, "interband_onset_eV": null, "reflectance_percent": {"450 nm": 49, "550 nm": 50, "633 nm": 50, "650 nm": 50}, "permittivity_at_633_nm": {"ε1": 4.1, "ε2": 19}, "dip_in_reflectance": {"wavelength_nm": 450, "reflectance_percent": 49}, "interband_ε2": {"0.5 eV": 55, "0.75 eV": 35, "1 eV": 25, "1.25 eV": 22, "1.5 eV": 18, "2 eV": 18, "3 eV": 16, "5 eV": 10}, "colour_CIELAB": {"L*": 76, "a*": -1, "b*": 0, "C*": 1}, "sunlight_absorbed_by_an_opaque_piece_percent": 44, "daylight_through_a_10_nm_film_percent": 24, "width_of_hyperbolic_range_eV": 0.0, "absorption_of_a_small_sphere_in_water_um2_per_um3": {"400 to 700 nm": 13, "700 to 1350 nm": 5.8}, "mean_interband_ε2_from_800_to_2500_nm": 29}, "structure": {"cell": {"a": 7.825, "c": 3.332}, "sites": [["Hf", "3f", 0.4016, 0, 0], ["Hf", "3g", 0.7385, 0, 0.5], ["Rh", "1a", 0, 0, 0], ["Ga", "2d", "1/3", "2/3", 0.5]], "relaxed_in": "r²SCAN", "starting_structure": "a calculated one from the Alexandria database"}, "ground_state": {"method": "r²SCAN", "program": "dft", "energy_above_hull_meV_per_atom": 23, "magnetic_order": "none"}, "notes_on_the_results": {"notes": ["The free electrons' plasma energy is 3.79 eV (2.4 across c and 5.6 along c). The plasmon is given for light polarised along c, where the crystal conducts best. That polarisation's ε₁ first rises through zero at 2.13 eV, but with an ε₂ of 16 that is too damped to count as a plasmon. The lowest zero that is sharp, or has little loss, is the plasmon at 16.14 eV.", "For light polarised along c, the ε₂ of the transitions between bands is already over 1 at 0.3 eV, the lowest energy that is looked at, so no onset is given. A clear window, in which it stays under 1 just above the plasmon, is looked for only where the plasmon lies under 5 eV.", "At 633 nm, by axis, ε is 6.5 + 19i across c and −0.79 + 17i along c. Depending on the polarisation, it reflects 49% across c and 52% along c, a contrast of 3 points.", "Between 0.5 and 5 eV, a small sphere of it in water absorbs with its most prominent peak at 3.29 eV, where its cross-section for each volume is 34 μm² per μm³ and ε is −2.7 + 7.4i for the polarisation that absorbs most. By 5 eV that cross-section has risen further, to 46. The sphere's plasmon needs ε₁ near −3.5 and a small ε₂.", "From 0.86 eV to 2.12 eV, ε₁ is negative for one polarisation and positive for another, and that is the widest of several such stretches. But to count as hyperbolic it has to be larger in size than ε₂ in both, and no such range is 0.05 eV wide. Within that stretch it comes nearest at 1.52 eV, where ε is 6.4 + 20i across c and −4.6 + 15i along c."]}, "run_times": {"this_property": ["r²SCAN single point with independent-particle optics (9 atoms, 468 k-points, 190 bands, k·p interpolation between the k-points): 84 s on 4 vCPUs (Intel Xeon)."]}}